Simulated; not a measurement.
{"formula": "In5AtBr4", "space_group": "C2/m", "property": "spin–orbit splittings at the band edges", "method": {"name": "r²SCAN with spin–orbit coupling", "program": "dft", "known_error": "In our tests on 11 semiconductors with no atom heavier than tellurium, r²SCAN's split-off energies were typically 5% under the measured ones (in Carrier and Wei, arXiv:cond-mat/0403409), while its gaps are usually too narrow, and its spin splittings have had only one test against measurement (Sakano et al., arXiv:1205.3005)."}, "notes": ["The bands, and so the gap, were made self-consistent with spin–orbit coupling, with no atom moved.", "The crystal has an inversion, which with time reversal keeps every level twofold, so no band's spins are split.", "Coordinates of k are in the reciprocal axes of the conventional cell.", "The remaining notes are on the crystal's structure and ground state.", "Nearly all the compounds of At from which the hull is built are copies of like elements' compounds, so a missing competing phase is likelier than usual.", "Spin–orbit coupling, left out unless a result names it, is strong in At. In our r²SCAN tests it raised four astatides' formation energies by 0.2 eV per At atom, lowered KAtF₄'s by as much, and narrowed the astatides' gaps by up to 0.9 eV.", "With spin–orbit coupling a gap in r²SCAN+rVV10 is usually too narrow, so it needn't be nearer the real one than the gap without."], "caution": "The crystal's structure or ground state is in some doubt; see the notes after the results.", "values": {"r²SCAN_gap_without_the_coupling_eV": 0.94, "r²SCAN_gap_with_the_coupling_eV": 0.77, "valence_top_at": "zone-boundary point k = (0, 0, 0.5)", "conduction_bottom_at": "zone-boundary point k = (0.5, 0.5, −0.5)", "valence_spin_splitting_meV": 0, "valence_spin_splitting_coefficient_α_eV_Å": 0, "conduction_spin_splitting_meV": 0, "conduction_spin_splitting_coefficient_α_eV_Å": 0}, "structure": {"cell": {"a": 14.386, "b": 4.515, "c": 11.563, "beta": 115.86}, "sites": [["In", "2a", 0, 0, 0], ["In", "4i", 0.2067, 0, 0.8685], ["In", "4i", 0.3538, 0, 0.5683], ["At", "2c", 0, 0, 0.5], ["Br", "4i", 0.2206, 0, 0.2506], ["Br", "4i", 0.465, 0, 0.1754]], "relaxed_in": "r²SCAN+rVV10", "starting_structure": "a guess, made by putting other elements into another crystal's structure, with its cell estimated from like compounds, by learned potentials and a fit to DFT's volumes"}, "ground_state": {"method": "r²SCAN+rVV10", "program": "dft", "energy_above_hull_meV_per_atom": 60, "magnetic_order": "none"}, "notes_on_the_results": {"notes": ["Without the coupling, neither edge is a threefold level that lies clear of the other bands, so no split-off energy is given.", "The remaining notes are on the crystal's structure and ground state.", "At its size, the gap in r²SCAN+rVV10 is typically 20 to 40% too narrow, by our tests, and can be under half the real one."]}, "run_times": {"this_property": ["r²SCAN single point, 2 runs (10 atoms): 10 s (30 k-points) and 35 s (120 k-points) on 4 vCPUs (Intel Xeon).", "r²SCAN single point with band energies (10 atoms, 30 k-points, bands at 75 k-points): 13 s on 16 vCPUs (Intel Xeon).", "r²SCAN single point with band energies (10 atoms, 30 k-points, bands at 32 k-points): 27 s on 4 vCPUs (Intel Xeon).", "r²SCAN+SOC single point with band energies (10 atoms, 30 k-points, with a search for the band edges over many further k-points): 4.5 min on 16 vCPUs (Intel Xeon).", "Together these used 80 vCPU-minutes."]}}